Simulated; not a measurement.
{"formula": "MnCl6F2", "space_group": "C2/m", "property": "magnetic ground state among collinear orders", "method": {"name": "r²SCAN+rVV10", "program": "dft", "known_error": "On oxides and halides that come out as metals without a U in our tests, it told rightly whether a magnet has a net moment or is an antiferromagnet in 25 of 44, and gave moments to 32 of 38 that have no magnetic order. Its competing phases and elements may have used any of our builds. Put on one zero, their energies agreed within 0.13 meV per atom in nine of ten, but about one magnetic run in fifty ended in another state."}, "notes": ["The moments are spins alone, and a site's is that within a sphere whose radius is about 0.4 of its atom's shortest bond.", "A label such as Cl1 counts that element's sites, in the structure's order.", "The polarisation is averaged over about 0.1 eV.", "Moments that are too large can reverse the polarisation's sign, as they do in iron.", "In our tests, without rVV10, r²SCAN made most magnetic metals' net moments too large, a few by over half. A weak moment can be several times too large, and even a large one may not be real.", "Without a U, r²SCAN+rVV10 can turn an insulating oxide or halide with moments into a metal."], "caution": "Some of these results are doubtful; see the notes after them.", "structure": {"cell": {"a": 8.298, "b": 15.589, "c": 3.197, "beta": 111.04}, "sites": [["Mn", "2a", 0, 0, 0], ["Cl", "4g", 0, 0.1456, 0], ["Cl", "8j", 0.1296, 0.3469, 0.6268], ["F", "4i", 0.1568, 0, 0.7086]], "relaxed_in": "r²SCAN+rVV10", "starting_structure": "a calculated one from the Alexandria database"}, "values": {"magnetic_order": "ferromagnetic", "kind_of_order_is_decided_in_this_method": false, "net_moment_μB_per_formula_unit": 3.86, "magnetisation_T": 0.23, "site_moments_μB": {"Mn": 3.18, "Cl1": -0.09, "Cl2": 0.03, "F": 0.05}, "spin_polarisation_at_fermi_level_percent": 54, "list_of_orders": [{"order": "spins opposed in none of the Mn–Mn pairs at 3.19 Å, all at 7.75 Å and half at 8.85 Å", "energy_meV_per_magnetic_atom": -6.2}, {"order": "parallel spins", "energy_meV_per_magnetic_atom": 0}, {"order": "spins opposed in none of the Mn–Mn pairs at 3.19 Å, none at 7.75 Å and all at 8.85 Å", "energy_meV_per_magnetic_atom": 0.3}, {"order": "spins opposed in half of the Mn–Mn pairs at 3.19 Å, none at 7.75 Å and 3/4 at 8.85 Å", "energy_meV_per_magnetic_atom": 31}, {"order": "spins opposed in all of the Mn–Mn pairs at 3.19 Å, all at 7.75 Å and none at 8.85 Å", "energy_meV_per_magnetic_atom": 38}]}, "ground_state": {"method": "r²SCAN+rVV10", "program": "dft", "energy_above_hull_meV_per_atom": 106}, "notes_on_the_results": {"notes": ["By their coarse meshes of k-points, the list's energies can be several meV off.", "The crystal's relaxation began in space group P-1 with 9 atoms in the primitive cell, and ended within 0.03 Å of the higher symmetry of space group C2/m.", "The magnetic order is undecided, since the lowest states are too close to rank with confidence. One of them has opposed spins and no net moment, and the values are for another.", "This is the lowest state found from 13 collinear starts. The list's distances and energies, per Mn, are from rougher runs with fewer k-points, on the structure relaxed from parallel spins. With the two compared states relaxed and with the full k-points, the best other state lies 2.8 meV per Mn higher. The list leaves out further states, from +34 up."]}}